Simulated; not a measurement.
{"material": "amorphous SiO₂/largely crystalline HfO₂ with an oxide layer of 75% Dy and 25% Sc", "family": "dipole layers between amorphous silica and largely crystalline hafnia", "design": {"dopant": "Sc", "codopant": "Dy", "share": 75}, "added_cations_1e14_per_cm2": {"Dy": 5.44, "Sc": 1.81}, "method": "Learned potentials made this structure. NEP89 quenched the two films, and PET-MAD relaxed them, and then, with every mass set to 25 u, melted the middle of the stack at 5000 K, held it at 3200 K for 4.5 ps, cooled it to 1400 K in 9 ps and then to 100 K, and relaxed it. r²SCAN in our DFT code at 500 eV (PAW, Γ point, dipole correction) then relaxed it for up to 12 steps, towards 0.12 eV/Å. Atoms tagged 0 stayed where the potentials put them, and those tagged 2 moved as one body. The undoped stacks' and crystalline oxides' values were calculated beforehand in our DFT code, with the same PAW files. A threshold shift is the vacuum step of a blank, which is the same stack with a layer of HfO₂, less this stack's. The learned potential is poor for open 4f shells, so it melted Y in place of Dy, and only the DFT relaxation tells the two apart. There Dy is trivalent, with its 4f electrons held in the core, so their levels are left out of the gap.", "check_against_measurements": "This method missed its check: for six elements, differences between mean shifts were 0.32 V off, where 0.25 was allowed and predicting no change gives 0.44. That supports a large change's direction, and not its size. The other quantities are unchecked. Measured with Dy alone, in other stacks: about −0.25 V from a 1 nm cap, of which an unknown share reached the interface (Van Elshocht et al., Journal of Vacuum Science and Technology B 27, 209, 2009). Measured with Sc alone, in other stacks: −0.05 V for a whole film of its oxide, with fixed charge taken out (Adachi et al., ECS Transactions 11(4), 157, 2007).", "limits": "There is no silicon channel, gate metal or fixed charge, and the layer was put at the interface by hand. The potentials have no explicit long-range electrostatics. PET-MAD's energies favour large dipoles more than r²SCAN's do, so it probably exaggerates differences between layers. The slab's free faces can set its gap. The melt's height is fixed by an assumed volume for each oxide, which the added thickness mostly repeats.", "note": "This is one small glass. Its step scatters from glass to glass by 0.6 to 1.2 V, depending on the layer, so only the mean of many is a prediction. A state's shares are as our DFT code divides it among the atoms, and another division would give other shares.", "caution": "Some of these results are doubtful; see the notes after them.", "zero_of_the_shifts": "The blank only adds HfO₂ to HfO₂, which should shift nothing, yet its vacuum step lies 0.26 ± 0.05 V from that of the stack with no layer, for an unknown cause. So the zero of these shifts is unsure by about that much, and those from the blank were mostly more negative than the measured ones.", "threshold_shift_of_all_cells_V": {"mean": -0.432, "standard_error": 0.078, "cells": 127, "mean_from_the_stack_with_no_layer": -0.169}, "r2SCAN": {"vacuum_step_hafnia_less_silica_eV": -0.205, "slab_gap_eV": 3.679, "highest_filled_state_shares": {"O": 0.95, "Si": 0.0, "Hf": 0.04, "Sc": 0.0, "Dy": 0.0}, "lowest_empty_state_shares": {"O": 0.52, "Si": 0.02, "Hf": 0.29, "Sc": 0.02, "Dy": 0.15}, "threshold_shift_V": -1.164, "largest_force_left_eV_per_angstrom": 0.049, "dopants": {"Dy": {"effective_coordination_number": 5.29, "oxygen_bond_angstrom": 2.277, "share_of_its_oxygens_on_Si": 0.34, "share_of_its_oxygens_on_Hf": 0.76}, "Sc": {"effective_coordination_number": 4.29, "oxygen_bond_angstrom": 2.042, "share_of_its_oxygens_on_Si": 0.4, "share_of_its_oxygens_on_Hf": 0.6}}, "Si_O_Si_bridges": 43, "oxygens_on_one_Si": 10, "O_O_bonds": 0}, "structure_from_the_learned_potentials": {"cell_angstrom": [10.5, 10.5, 29.0], "elements": "O O Si O O O O Si Si O O Si O O O Si O O Si Si Si O O Si O O O Si O O Si Si O O O O O Si Si O O O Si Si O O Si O O Si O O O O O O O O O Si O Si Si O O O O Si Si O O Si Hf O O O Hf Hf O O O Hf O Hf O Hf Hf O O Hf Hf O O O O Hf O O O O Hf Hf O Hf Hf O O O O O O O O O Hf Hf Hf Hf O O O O O Hf O O Hf O O O O Hf O O O Hf Hf O O O Hf O O O O Sc Sc O O O O O O Dy O Dy Dy O Dy O O Dy Dy O", "tags": "10001011101011000110110111110011001110110101000100010101111001010000100011221212111121222222212221121212211211221112122212211111111212221122122111111111111111111111", "positions_angstrom": [[9.524, 2.301, 10.818], [0.514, 7.755, 7.964], [7.578, 5.099, 6.003], [5.448, 2.96, 7.357], [0.384, 1.841, 13.022], [6.96, 9.418, 5.785], [10.139, 10.173, 10.91], [9.993, 2.944, 12.253], [2.654, 0.519, 9.436], [1.35, 4.02, 5.418], [7.064, 8.77, 14.936], [0.034, 3.964, 6.403], [1.289, 1.352, 9.762], [3.672, 7.84, 10.909], [3.249, 5.728, 5.648], [6.077, 6.374, 8.256], [7.47, 6.648, 5.429], [9.596, 6.059, 9.418], [10.192, 1.046, 10.03], [3.808, 7.034, 6.413], [5.267, 2.929, 11.026], [8.64, 3.547, 13.097], [5.039, 7.69, 5.584], [8.716, 9.442, 11.21], [1.114, 5.567, 14.102], [8.518, 8.049, 10.492], [7.655, 10.47, 10.609], [7.44, 4.675, 12.643], [6.71, 7.757, 7.689], [0.316, 5.029, 7.594], [6.39, 0.332, 9.706], [4.277, 9.326, 11.212], [4.504, 6.445, 7.787], [2.979, 3.756, 7.49], [3.292, 0.499, 18.136], [3.073, 0.007, 10.982], [0.481, 4.202, 11.906], [4.164, 3.02, 8.314], [1.7, 4.734, 12.849], [8.424, 9.228, 12.77], [4.05, 3.232, 5.166], [1.781, 6.318, 9.669], [5.555, 2.891, 5.75], [8.293, 9.658, 14.322], [9.461, 0.794, 8.597], [3.743, 1.508, 8.722], [9.966, 0.881, 7.067], [5.253, 9.71, 9.981], [0.534, 10.145, 6.754], [2.902, 4.169, 5.898], [2.411, 9.718, 8.494], [6.71, 6.279, 9.762], [6.595, 4.036, 5.238], [6.085, 1.817, 10.207], [0.008, 2.388, 6.79], [8.26, 5.72, 11.712], [6.329, 3.908, 11.753], [2.763, 5.597, 11.966], [1.306, 7.763, 12.038], [0.559, 6.25, 8.605], [9.084, 4.483, 5.837], [8.288, 6.478, 10.274], [1.488, 8.949, 7.408], [4.451, 3.701, 9.799], [8.576, 0.774, 6.257], [6.12, 1.372, 5.575], [6.996, 5.216, 7.538], [7.029, 0.372, 6.511], [2.314, 6.93, 11.108], [2.605, 8.134, 6.522], [6.599, 0.377, 8.136], [6.583, 7.89, 6.065], [3.092, 10.343, 16.217], [5.647, 6.969, 16.084], [6.479, 5.525, 23.826], [1.56, 0.277, 22.02], [3.783, 4.099, 19.319], [2.671, 9.024, 22.302], [3.296, 9.171, 20.18], [9.337, 3.775, 21.822], [3.922, 6.185, 18.628], [6.059, 4.856, 16.042], [9.903, 5.322, 19.006], [7.054, 3.491, 19.18], [4.037, 2.027, 23.79], [10.112, 9.177, 16.94], [0.085, 0.274, 23.407], [4.09, 0.278, 21.826], [9.286, 2.027, 23.782], [2.674, 2.027, 22.311], [7.921, 5.524, 22.298], [9.284, 5.53, 23.778], [6.481, 9.02, 23.827], [5.18, 10.382, 15.994], [1.228, 2.025, 23.834], [5.336, 0.271, 23.411], [4.088, 3.774, 21.827], [2.287, 5.078, 20.24], [9.481, 7.439, 17.662], [6.807, 3.772, 22.019], [4.596, 7.912, 19.427], [5.334, 7.272, 23.405], [1.55, 9.0, 16.159], [5.335, 3.773, 23.412], [7.923, 2.024, 22.304], [7.588, 5.362, 20.129], [1.446, 6.09, 16.63], [1.558, 3.775, 22.021], [10.443, 3.644, 16.286], [3.396, 7.646, 14.71], [9.335, 7.274, 21.815], [6.807, 0.273, 22.017], [2.499, 3.508, 17.96], [5.694, 9.814, 18.978], [4.414, 0.611, 19.787], [0.082, 3.775, 23.41], [10.029, 5.427, 17.074], [2.671, 5.526, 22.304], [1.227, 5.527, 23.828], [9.339, 0.278, 21.819], [7.89, 0.722, 14.512], [4.085, 7.272, 21.82], [6.48, 2.021, 23.831], [6.296, 8.947, 17.016], [7.815, 2.064, 20.316], [0.052, 2.39, 19.427], [1.602, 1.66, 18.389], [5.267, 2.505, 19.611], [0.247, 0.018, 18.24], [4.088, 8.494, 17.486], [5.631, 4.352, 17.959], [0.082, 7.274, 23.402], [8.318, 8.963, 20.16], [1.554, 7.275, 22.01], [4.037, 9.023, 23.777], [7.921, 9.024, 22.296], [3.42, 6.736, 16.614], [1.861, 1.497, 16.339], [6.805, 7.274, 22.009], [1.229, 9.022, 23.827], [8.358, 7.129, 19.437], [9.286, 9.025, 23.772], [4.036, 5.527, 23.782], [7.971, 2.396, 17.792], [6.659, 5.498, 13.827], [0.396, 4.101, 20.238], [2.468, 1.583, 12.804], [5.019, 9.38, 12.642], [4.451, 2.154, 12.209], [6.593, 7.487, 18.583], [8.11, 4.959, 16.42], [2.476, 3.469, 13.531], [6.29, 2.995, 15.197], [8.841, 0.533, 19.33], [2.767, 2.052, 20.139], [5.569, 1.13, 14.175], [2.066, 3.75, 15.74], [8.172, 9.813, 17.317], [8.473, 2.673, 15.737], [3.312, 0.667, 14.291], [9.733, 9.146, 14.934], [5.485, 7.523, 13.936], [1.277, 7.735, 14.184], [3.978, 4.96, 15.822]]}, "structure_after_r2SCAN": {"cell_angstrom": [10.5, 10.5, 29.0], "elements": "O O Si O O O O Si Si O O Si O O O Si O O Si Si Si O O Si O O O Si O O Si Si O O O O O Si Si O O O Si Si O O Si O O Si O O O O O O O O O Si O Si Si O O O O Si Si O O Si Hf O O O Hf Hf O O O Hf O Hf O Hf Hf O O Hf Hf O O O O Hf O O O O Hf Hf O Hf Hf O O O O O O O O O Hf Hf Hf Hf O O O O O Hf O O Hf O O O O Hf O O O Hf Hf O O O Hf O O O O Sc Sc O O O O O O Dy O Dy Dy O Dy O O Dy Dy O", "tags": "10001011101011000110110111110011001110110101000100010101111001010000100011221212111121222222212221121212211211221112122212211111111212221122122111111111111111111111", "positions_angstrom": [[9.486, 2.301, 10.75], [0.514, 7.755, 7.964], [7.578, 5.099, 6.003], [5.448, 2.96, 7.357], [0.367, 1.87, 12.941], [6.96, 9.418, 5.785], [10.133, 10.16, 10.87], [9.998, 2.968, 12.153], [2.649, 0.525, 9.42], [1.35, 4.02, 5.418], [7.054, 8.684, 14.784], [0.034, 3.964, 6.403], [1.29, 1.361, 9.759], [3.713, 7.857, 10.874], [3.249, 5.728, 5.648], [6.077, 6.374, 8.256], [7.47, 6.648, 5.429], [9.615, 6.035, 9.415], [10.19, 1.046, 10.02], [3.808, 7.034, 6.413], [5.293, 2.96, 10.967], [8.662, 3.597, 12.992], [5.039, 7.69, 5.584], [8.706, 9.414, 11.111], [1.058, 5.485, 13.904], [8.504, 8.099, 10.249], [7.641, 10.503, 10.63], [7.461, 4.711, 12.545], [6.71, 7.757, 7.689], [0.316, 5.029, 7.594], [6.398, 0.361, 9.7], [4.292, 9.35, 11.172], [4.504, 6.445, 7.787], [2.979, 3.756, 7.49], [3.245, 0.452, 17.879], [3.066, -0.001, 10.952], [0.515, 4.17, 11.699], [4.164, 3.02, 8.314], [1.717, 4.705, 12.666], [8.401, 9.031, 12.627], [4.05, 3.232, 5.166], [1.833, 6.328, 9.592], [5.555, 2.891, 5.75], [8.266, 9.57, 14.152], [9.461, 0.794, 8.597], [3.743, 1.508, 8.722], [9.966, 0.881, 7.067], [5.25, 9.744, 9.936], [0.534, 10.145, 6.754], [2.902, 4.169, 5.898], [2.411, 9.718, 8.494], [6.706, 6.275, 9.754], [6.595, 4.036, 5.238], [6.114, 1.866, 10.126], [0.008, 2.388, 6.79], [8.289, 5.81, 11.68], [6.377, 3.946, 11.629], [2.799, 5.606, 11.853], [1.297, 7.767, 11.91], [0.559, 6.25, 8.605], [9.084, 4.483, 5.837], [8.296, 6.507, 10.219], [1.488, 8.949, 7.408], [4.451, 3.735, 9.765], [8.576, 0.774, 6.257], [6.12, 1.372, 5.575], [6.996, 5.216, 7.538], [7.029, 0.372, 6.511], [2.347, 6.949, 11.031], [2.605, 8.134, 6.522], [6.599, 0.377, 8.136], [6.583, 7.89, 6.065], [3.06, 10.271, 15.996], [5.574, 6.917, 15.878], [6.408, 5.487, 23.541], [1.49, 0.239, 21.735], [3.735, 4.04, 19.074], [2.6, 8.986, 22.017], [3.232, 9.136, 19.902], [9.266, 3.737, 21.537], [3.873, 6.14, 18.395], [5.998, 4.789, 15.81], [9.832, 5.267, 18.745], [7.01, 3.444, 18.91], [3.966, 1.989, 23.506], [10.08, 9.134, 16.756], [0.014, 0.235, 23.122], [4.02, 0.239, 21.541], [9.215, 1.988, 23.497], [2.603, 1.988, 22.026], [7.85, 5.486, 22.013], [9.213, 5.491, 23.493], [6.41, 8.982, 23.542], [5.15, 10.316, 15.778], [1.157, 1.987, 23.549], [5.265, 0.233, 23.126], [4.017, 3.736, 21.542], [2.225, 5.039, 19.958], [9.408, 7.396, 17.428], [6.736, 3.734, 21.734], [4.543, 7.864, 19.2], [5.264, 7.234, 23.12], [1.508, 8.953, 15.966], [5.264, 3.735, 23.127], [7.852, 1.986, 22.019], [7.527, 5.319, 19.859], [1.372, 6.096, 16.363], [1.487, 3.737, 21.736], [10.384, 3.604, 16.073], [3.337, 7.624, 14.506], [9.264, 7.235, 21.53], [6.736, 0.235, 21.732], [2.466, 3.464, 17.701], [5.654, 9.778, 18.741], [4.364, 0.572, 19.523], [0.012, 3.736, 23.125], [9.954, 5.392, 16.822], [2.6, 5.488, 22.02], [1.156, 5.489, 23.543], [9.268, 0.24, 21.534], [7.862, 0.64, 14.26], [4.014, 7.234, 21.536], [6.409, 1.983, 23.546], [6.268, 8.906, 16.824], [7.759, 2.025, 20.039], [0.002, 2.35, 19.161], [1.555, 1.617, 18.13], [5.222, 2.447, 19.337], [0.23, -0.03, 18.036], [4.041, 8.45, 17.255], [5.572, 4.309, 17.72], [0.012, 7.236, 23.117], [8.255, 8.93, 19.887], [1.483, 7.237, 21.725], [3.967, 8.984, 23.492], [7.85, 8.985, 22.012], [3.373, 6.681, 16.41], [1.814, 1.449, 16.087], [6.734, 7.236, 21.724], [1.158, 8.983, 23.542], [8.314, 7.083, 19.196], [9.216, 8.987, 23.487], [3.965, 5.489, 23.497], [7.926, 2.346, 17.532], [6.633, 5.5, 13.7], [0.332, 4.056, 19.975], [2.456, 1.563, 12.656], [5.061, 9.432, 12.576], [4.474, 2.149, 12.104], [6.541, 7.445, 18.351], [8.047, 4.917, 16.188], [2.505, 3.45, 13.326], [6.273, 2.943, 14.953], [8.807, 0.484, 19.088], [2.717, 2.011, 19.869], [5.552, 1.043, 13.983], [2.002, 3.704, 15.52], [8.152, 9.807, 17.082], [8.44, 2.61, 15.5], [3.291, 0.612, 14.086], [9.719, 9.11, 14.755], [5.431, 7.49, 13.785], [1.197, 7.656, 14.07], [3.92, 4.915, 15.586]]}, "notes_on_the_results": {"known_limit": "Where our DFT code holds a lanthanide's 4f shell in the core, it uses pslibrary's PAW files with an added f projector. That projector was set by agreement with VASP, so a repeat in VASP isn't wholly independent. "}, "run_times": ["melt and quench of 2 cells with the learned potential PET-MAD, 64 runs (164 atoms): 2,870 to 5,125 s each on 4 vCPUs (AMD EPYC).", "r²SCAN relaxation in our DFT code, 128 runs (164 atoms): 122 to 1,159 s each on 16 vCPUs (AMD EPYC, Intel Xeon).", "HSE06 single point in our DFT code, 4 runs (164 atoms): 461 to 818 s each on 16 vCPUs (AMD EPYC, Intel Xeon)."]}